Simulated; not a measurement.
{"formula": "Ge2Sb2Se5", "space_group": "P-3m1", "property": "relaxed structure and formation energy", "method": {"name": "r²SCAN+rVV10", "program": "dft", "known_error": "On layered crystals in our tests, it missed measured formation enthalpies by 0.08 eV per atom and volumes by 1.9% on average. Its competing phases and elements may have used one too. Put on one zero, their energies agreed within 0.13 meV per atom in nine of ten, but about one magnetic run in fifty ended in another state."}, "notes": ["The values with spin–orbit coupling rest on a further run, with no atom moved. All the others leave it out.", "The hull is built from a list of measured and predicted phases of these elements, in the same method. Most of those were relaxed by a learned potential and then loosely by DFT, which in a few left the potential's cell as it was.", "A label such as Se1 counts that element's sites, in the structure's order.", "The formation energy is relative to diamond Ge, rhombohedral Sb and trigonal Se."], "caution": "Some of these results are doubtful; see the notes after them.", "values": {"formation_energy_eV_per_atom": -0.203, "energy_above_hull_meV_per_atom": 65, "cohesive_energy_eV_per_atom": 3.23, "band_gap_eV": 0.0, "states_at_fermi_level_per_eV_per_atom": 0.09, "unenhanced_sommerfeld_coefficient_mJ_per_K2_per_mol_of_atoms": 0.21, "density_g_per_cm3": 5.69, "volume_Å3_per_atom": 25.41, "magnetic_order": "none", "formation_energy_with_spin_orbit_eV_per_atom": -0.199, "band_gap_with_spin_orbit_eV": 0.0, "states_at_fermi_level_with_spin_orbit_per_eV_per_atom": 0.07, "dimensions_of_bonding": 2, "is_polar": false, "nearest_neighbours_Å": {"Ge–Se": 2.61, "Sb–Se": 2.78}, "neighbours": {"Ge": "6 Se (3 at 2.61 and 3 at 3.20 Å) [GeSe₃ trigonal pyramid]", "Sb": "6 Se (3 at 2.78 and 3 at 2.98 Å) [SbSe₆ octahedron, angles 83 to 93°]", "Se1": "6 Sb at 2.98 Å", "Se2": "3 Ge at 2.61 Å", "Se3": "3 Sb at 2.78 Å and 3 Ge at 3.20 Å"}, "shortest_distances_of_other_pairs_Å": {"Ge–Ge": 3.95, "Sb–Sb": 3.95}, "lowest_mixture_of_other_formulas": [{"formula": "Sb2Se3", "space_group": "Pnma", "share_of_atoms": 0.556, "formation_energy_eV_per_atom": -0.289, "structure_is_from": "the Materials Project"}, {"formula": "GeSe", "space_group": "R-3m", "share_of_atoms": 0.444, "formation_energy_eV_per_atom": -0.242, "structure_is_from": "Alexandria"}], "energy_above_that_mixture_meV_per_atom": 65}, "structure": {"cell": {"a": 3.948, "c": 16.946}, "sites": [["Ge", "2c", 0, 0, 0.3393], ["Sb", "2d", "1/3", "2/3", 0.1129], ["Se", "1a", 0, 0, 0], ["Se", "2d", "1/3", "2/3", 0.4145], ["Se", "2d", "1/3", "2/3", 0.7929]], "relaxed_in": "r²SCAN+rVV10", "before_relaxation": {"source": "a calculated one from the Alexandria database", "space_group": "P-3m1", "cell": {"a": 3.993, "c": 17.439}, "sites": [["Ge", "2c", 0, 0, 0.3335], ["Sb", "2d", "1/3", "2/3", 0.1103], ["Se", "1a", 0, 0, 0], ["Se", "2d", "1/3", "2/3", 0.4076], ["Se", "2d", "1/3", "2/3", 0.7974]]}}, "notes_on_the_results": {"notes": ["DFT reaches this structure both by itself and after a learned potential has taken the relaxation's first steps. No distortion of lower symmetry was looked for, except any that an order of spins or orbitals brings, so the crystal may be unstable against one.", "The states at the Fermi level are averaged over about 0.1 eV. Its bands overlap so little that this average may be what gives it most of them, so they and the Sommerfeld coefficient are only rough.", "Through its 6 Se, Ge shares edges with 6 Ge and 3 Sb, and corners with 3 Sb. Through its 6 Se, Sb shares edges with 3 Ge and 9 Sb, and corners with 3 Ge and 3 Sb (Sb–Se–Sb 180°).", "The strongest bonds, judged by their lengths, form layers, and the shortest contact between those is Se–Se at 3.69 Å.", "Another structure of this formula, one from OQMD in space group P-3m1 too but with its atoms arranged differently, lies 22 meV per atom below the crystal. That structure has a formation energy of −0.226 eV per atom and 24.9 Å³ per atom, and is listed with 9 atoms in its primitive cell. On its own mesh of k-points, that structure's gap is 0.4 eV in r²SCAN+rVV10 (a full calculation, which looks between those k-points, may find it up to 1 eV narrower, or closed).", "The GeSe in the mixture lies 29 meV per atom below a measured form, which is in space group Pnma (COD 1528768).", "No moments survive from a start with parallel spins.", "It has no gap, as the valence and conduction bands overlap, by at least 0.15 eV.", "With spin–orbit coupling it has no gap, as the valence and conduction bands overlap by at least 0.06 eV. Without it there is none, as they overlap by at least 0.15 eV. The two overlaps come from different k-points, so a change in them needn't all be the coupling's.", "Its bands, in r²SCAN+rVV10, touch or overlap only slightly, and that functional can close a real gap."]}, "run_times": {"relaxation_and_ground_state": ["The learned potential PET-MAD, first guess at the structure, which DFT may not use (9 atoms): 11 s on 4 vCPUs (AMD EPYC).", "r²SCAN+rVV10 single point, 4 runs (9 atoms): from 7 s (98 k-points, light settings) to 11 s (98 k-points, spin-polarised, light settings) on 4 vCPUs (AMD EPYC), summing to 37 s.", "r²SCAN+rVV10 relaxation, 3 runs (9 atoms): from 7 s (225 k-points, 2 steps) to 19 s (200 k-points, 10 steps) on 16 vCPUs (AMD EPYC), summing to 41 s.", "r²SCAN+rVV10 relaxation (9 atoms, 36 k-points, 5 steps): 9 s on 4 vCPUs (AMD EPYC).", "r²SCAN+rVV10 single point with band energies, 2 runs (9 atoms, 144 k-points): 7 s (bands at 97 k-points) and 18 s (bands at 341 k-points) on 16 vCPUs (AMD EPYC).", "r²SCAN+rVV10 single point with band energies, 2 runs (9 atoms, 144 k-points): 12 s (bands at 49 k-points) and 13 s (bands at 50 k-points) on 4 vCPUs (AMD EPYC).", "r²SCAN+rVV10 single point with density of states (9 atoms, 144 k-points, 1,152-point k-mesh for the density of states): 16 s on 16 vCPUs (AMD EPYC).", "r²SCAN+rVV10+SOC single point with density of states (9 atoms, 144 k-points, 1,152-point k-mesh for the density of states): 1.9 min on 16 vCPUs (AMD EPYC).", "r²SCAN+rVV10+SOC single point with band energies (9 atoms, 144 k-points, bands at 11 k-points): 11 s on 16 vCPUs (AMD EPYC).", "Together these used 61 vCPU-minutes."]}}